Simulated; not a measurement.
{"material": "amorphous Ga₀.₆Si₀.₄O₁.₀₃N₀.₄₄ on GaN", "family": "amorphous insulators on GaN and silicon carbide", "design": {"channel": "GaN", "host": "Ga", "guest": "Si", "share": 0.4, "nitrogen": 0.3}, "what": "one periodic stack of amorphous Ga₀.₆Si₀.₄O₁.₀₃N₀.₄₄ and GaN(0001), with two interfaces", "formula": "Ga153H18N147O62Si22", "method": "Quenched from the melt with the learned potential PET-MAD, and partly relaxed in r²SCAN with the channel's inner planes held. The barriers use this stack's line-up, HSE06 edges for the channel, and dielectric-dependent PBE0 edges for the vibrating glass. The channel is two mirrored halves, whose backs are capped with hydrogen and face each other across a gap.", "check_against_measurements": {"summary": "Barriers for holes were compared with 18 photoemission values from three groups, mostly of simple oxides on GaN. A change of insulator within one group's values was 0.63 eV off, against 1.03 eV for predicting no change, but among the metal oxides alone it was hardly better than predicting no change. Barriers for electrons failed the same check (1.6 eV off, no better than no change), and oxynitrides, the interface's own dipole and the other properties are unchecked.", "properties": {"barrier for holes": {"bar": "missed, with an error in a change of 0.63 eV, where 0.5 was allowed and predicting no change gives 1.03", "least_change_taken_as_resolved": "0.65 eV"}}, "failed": {"barrier for electrons": "an error in a change of 1.63 eV, against a bar of 0.50 and 1.60 for predicting no change"}}, "known_limit": "Against 12 measured cases on GaN and SiC, ten of this method's conduction edges were within about 0.8 eV, as often high as low. MgO's was about 3 eV too low, and that of an oxide of Al and Ti 1.5 eV too high. So a change in the barrier for electrons between insulators was no better than predicting none.", "caveats": ["By our own rule, a cell is partly crystallised if its cations' strongest Bragg peak is over half a perfect crystal's. Glassy ones have 0.15 to 0.4 of it, and some lie between.", "The hybrid's gaps of these glasses can miss those of real films by about 2 eV either way. Silica's is 9.9 eV against a measured 8.9 (Afanas'ev and Stesmans, 2000), and MgO's barriers on GaN are 2.3 eV for holes and 0.1 for electrons, against a measured 1.2 and 2.8 (Supardan and colleagues, 2019)."], "against_photoemission": "This very pair wasn't compared. In the check's Ga₂O₃ on GaN, the insulator's conduction edge over the channel's valence edge is 0.38 eV below one group's measured value, and the barrier for holes is within 0.1 eV of one group's measured value. Nitrogen moves the valence edge, and this design may miss by another amount.", "quench_ps": 13.8, "partly_crystallised": false, "strongest_bragg_peak_of_the_cations": 0.179, "barriers_ev": {"electrons": 1.761, "holes": -0.085}, "r2scan_gap_at_one_k_point_ev": 0.489, "largest_force_left_ev_angstrom": 0.113, "structure_from_learned_potential": {"lattice_angstrom": [[9.567, 5.524, 0.0], [-9.567, 5.524, 0.0], [0.0, 0.0, 48.559]], "sites_fractional": [["Ga", 0.0032, 0.5073, 0.5753], ["Ga", 0.1637, 0.8402, 0.5791], ["Ga", 0.9975, 0.0046, 0.576], ["Ga", 0.1632, 0.3363, 0.5779], ["Ga", 0.3367, 0.6708, 0.5784], ["Ga", 0.3314, 0.1723, 0.5751], ["Ga", 0.4996, 0.5044, 0.5793], ["Ga", 0.6704, 0.8416, 0.5779], ["Ga", 0.5031, 0.009, 0.5762], ["Ga", 0.6661, 0.3386, 0.5776], ["Ga", 0.837, 0.6735, 0.581], ["Ga", 0.8313, 0.1749, 0.5764], ["N", 0.1722, 0.6763, 0.5655], ["N", 0.3329, 0.0032, 0.5653], ["N", 0.1641, 0.171, 0.5634], ["N", 0.3331, 0.5032, 0.5654], ["N", 0.5014, 0.8386, 0.5653], ["N", 0.5003, 0.3408, 0.5641], ["N", 0.668, 0.6718, 0.5665], ["N", 0.8315, 0.007, 0.5642], ["N", 0.6665, 0.1727, 0.5632], ["N", 0.8344, 0.5063, 0.5652], ["N", 0.9987, 0.8377, 0.5645], ["N", 0.9989, 0.3381, 0.5634], ["Ga", 0.1681, 0.6686, 0.5245], ["Ga", 0.3327, 0.9997, 0.5243], ["Ga", 0.166, 0.1673, 0.5237], ["Ga", 0.3336, 0.5, 0.5247], ["Ga", 0.5003, 0.8336, 0.5244], ["Ga", 0.5006, 0.335, 0.5241], ["Ga", 0.6673, 0.667, 0.5253], ["Ga", 0.8329, 0.0008, 0.5239], ["Ga", 0.667, 0.1677, 0.5235], ["Ga", 0.833, 0.5011, 0.5246], ["Ga", 0.9994, 0.8331, 0.5245], ["Ga", 0.0001, 0.3335, 0.5236], ["N", 0.0, 0.5, 0.5111], ["N", 0.1667, 0.8333, 0.5111], ["N", 0.0, 0.0, 0.5111], ["N", 0.1667, 0.3333, 0.5111], ["N", 0.3333, 0.6667, 0.5111], ["N", 0.3333, 0.1667, 0.5111], ["N", 0.5, 0.5, 0.5111], ["N", 0.6667, 0.8333, 0.5111], ["N", 0.5, 0.0, 0.5111], ["N", 0.6667, 0.3333, 0.5111], ["N", 0.8333, 0.6667, 0.5111], ["N", 0.8333, 0.1667, 0.5111], ["Ga", 0.0, 0.5, 0.4708], ["Ga", 0.1667, 0.8333, 0.4708], ["Ga", 0.0, 0.0, 0.4708], ["Ga", 0.1667, 0.3333, 0.4708], ["Ga", 0.3333, 0.6667, 0.4708], ["Ga", 0.3333, 0.1667, 0.4708], ["Ga", 0.5, 0.5, 0.4708], ["Ga", 0.6667, 0.8333, 0.4708], ["Ga", 0.5, 0.0, 0.4708], ["Ga", 0.6667, 0.3333, 0.4708], ["Ga", 0.8333, 0.6667, 0.4708], ["Ga", 0.8333, 0.1667, 0.4708], ["N", 0.1667, 0.6667, 0.4577], ["N", 0.3333, 1.0, 0.4577], ["N", 0.1667, 0.1667, 0.4577], ["N", 0.3333, 0.5, 0.4577], ["N", 0.5, 0.8333, 0.4577], ["N", 0.5, 0.3333, 0.4577], ["N", 0.6667, 0.6667, 0.4577], ["N", 0.8333, 1.0, 0.4577], ["N", 0.6667, 0.1667, 0.4577], ["N", 0.8333, 0.5, 0.4577], ["N", 0.0, 0.8333, 0.4577], ["N", 1.0, 0.3333, 0.4577], ["Ga", 0.1667, 0.6667, 0.4173], ["Ga", 0.3333, 1.0, 0.4173], ["Ga", 0.1667, 0.1667, 0.4173], ["Ga", 0.3333, 0.5, 0.4173], ["Ga", 0.5, 0.8333, 0.4173], ["Ga", 0.5, 0.3333, 0.4173], ["Ga", 0.6667, 0.6667, 0.4173], ["Ga", 0.8333, 1.0, 0.4173], ["Ga", 0.6667, 0.1667, 0.4173], ["Ga", 0.8333, 0.5, 0.4173], ["Ga", 0.0, 0.8333, 0.4173], ["Ga", 1.0, 0.3333, 0.4173], ["N", 0.0, 0.5, 0.4042], ["N", 0.1667, 0.8333, 0.4042], ["N", 0.0, 0.0, 0.4042], ["N", 0.1667, 0.3333, 0.4042], ["N", 0.3333, 0.6667, 0.4042], ["N", 0.3333, 0.1667, 0.4042], ["N", 0.5, 0.5, 0.4042], ["N", 0.6667, 0.8333, 0.4042], ["N", 0.5, 0.0, 0.4042], ["N", 0.6667, 0.3333, 0.4042], ["N", 0.8333, 0.6667, 0.4042], ["N", 0.8333, 0.1667, 0.4042], ["Ga", 0.0, 0.5, 0.3639], ["Ga", 0.1667, 0.8333, 0.3639], ["Ga", 0.0, 0.0, 0.3639], ["Ga", 0.1667, 0.3333, 0.3639], ["Ga", 0.3333, 0.6667, 0.3639], ["Ga", 0.3333, 0.1667, 0.3639], ["Ga", 0.5, 0.5, 0.3639], ["Ga", 0.6667, 0.8333, 0.3639], ["Ga", 0.5, 0.0, 0.3639], ["Ga", 0.6667, 0.3333, 0.3639], ["Ga", 0.8333, 0.6667, 0.3639], ["Ga", 0.8333, 0.1667, 0.3639], ["N", 0.1667, 0.6667, 0.3507], ["N", 0.3333, 1.0, 0.3507], ["N", 0.1667, 0.1667, 0.3507], ["N", 0.3333, 0.5, 0.3507], ["N", 0.5, 0.8333, 0.3507], ["N", 0.5, 0.3333, 0.3507], ["N", 0.6667, 0.6667, 0.3507], ["N", 0.8333, 1.0, 0.3507], ["N", 0.6667, 0.1667, 0.3507], ["N", 0.8333, 0.5, 0.3507], ["N", 0.0, 0.8333, 0.3507], ["N", 1.0, 0.3333, 0.3507], ["H", 0.3333, 1.0, 0.3297], ["H", 0.1667, 0.1667, 0.3297], ["H", 0.3333, 0.5, 0.3297], ["H", 0.5, 0.8333, 0.3297], ["H", 0.6667, 0.6667, 0.3297], ["H", 0.6667, 0.1667, 0.3297], ["H", 0.8333, 0.5, 0.3297], ["H", 0.0, 0.8333, 0.3297], ["H", 1.0, 0.3333, 0.3297], ["Ga", 0.0021, 0.4963, 0.0011], ["Ga", 0.169, 0.8272, 0.001], ["Ga", 0.0092, 0.9957, 0.0016], ["Ga", 0.1712, 0.3313, 0.0068], ["Ga", 0.3371, 0.6663, 0.0009], ["Ga", 0.3402, 0.1642, 0.0003], ["Ga", 0.5076, 0.4952, 0.9983], ["Ga", 0.6678, 0.8224, 0.9966], ["Ga", 0.5074, 0.9966, 0.9994], ["Ga", 0.6704, 0.3274, 0.0013], ["Ga", 0.8368, 0.6635, 0.0014], ["Ga", 0.836, 0.1541, 0.9953], ["N", 0.1694, 0.6602, 0.0143], ["N", 0.3372, 0.9963, 0.0124], ["N", 0.1732, 0.1652, 0.0138], ["N", 0.3397, 0.4977, 0.0126], ["N", 0.5074, 0.8288, 0.0129], ["N", 0.5023, 0.3295, 0.0141], ["N", 0.6688, 0.6628, 0.0128], ["N", 0.8354, 0.9907, 0.0112], ["N", 0.6775, 0.1626, 0.0127], ["N", 0.8357, 0.4955, 0.014], ["N", 0.0043, 0.83, 0.0148], ["N", 0.9997, 0.3255, 0.0115], ["Ga", 0.1671, 0.6661, 0.0539], ["Ga", 0.3343, 0.9995, 0.0531], ["Ga", 0.1677, 0.1649, 0.0546], ["Ga", 0.3365, 0.5018, 0.0539], ["Ga", 0.5021, 0.8335, 0.053], ["Ga", 0.5004, 0.3334, 0.0536], ["Ga", 0.6668, 0.667, 0.053], ["Ga", 0.8322, 0.9984, 0.0523], ["Ga", 0.6684, 0.1659, 0.0528], ["Ga", 0.833, 0.4994, 0.0538], ["Ga", 0.0004, 0.8325, 0.0542], ["Ga", 0.9973, 0.3316, 0.0535], ["N", 0.0, 0.5, 0.0667], ["N", 0.1667, 0.8333, 0.0667], ["N", 0.0, 0.0, 0.0667], ["N", 0.1667, 0.3333, 0.0667], ["N", 0.3333, 0.6667, 0.0667], ["N", 0.3333, 0.1667, 0.0667], ["N", 0.5, 0.5, 0.0667], ["N", 0.6667, 0.8333, 0.0667], ["N", 0.5, 0.0, 0.0667], ["N", 0.6667, 0.3333, 0.0667], ["N", 0.8333, 0.6667, 0.0667], ["N", 0.8333, 0.1667, 0.0667], ["Ga", 0.0, 0.5, 0.107], ["Ga", 0.1667, 0.8333, 0.107], ["Ga", 0.0, 0.0, 0.107], ["Ga", 0.1667, 0.3333, 0.107], ["Ga", 0.3333, 0.6667, 0.107], ["Ga", 0.3333, 0.1667, 0.107], ["Ga", 0.5, 0.5, 0.107], ["Ga", 0.6667, 0.8333, 0.107], ["Ga", 0.5, 0.0, 0.107], ["Ga", 0.6667, 0.3333, 0.107], ["Ga", 0.8333, 0.6667, 0.107], ["Ga", 0.8333, 0.1667, 0.107], ["N", 0.1667, 0.6667, 0.1202], ["N", 0.3333, 1.0, 0.1202], ["N", 0.1667, 0.1667, 0.1202], ["N", 0.3333, 0.5, 0.1202], ["N", 0.5, 0.8333, 0.1202], ["N", 0.5, 0.3333, 0.1202], ["N", 0.6667, 0.6667, 0.1202], ["N", 0.8333, 1.0, 0.1202], ["N", 0.6667, 0.1667, 0.1202], ["N", 0.8333, 0.5, 0.1202], ["N", 0.0, 0.8333, 0.1202], ["N", 1.0, 0.3333, 0.1202], ["Ga", 0.1667, 0.6667, 0.1605], ["Ga", 0.3333, 1.0, 0.1605], ["Ga", 0.1667, 0.1667, 0.1605], ["Ga", 0.3333, 0.5, 0.1605], ["Ga", 0.5, 0.8333, 0.1605], ["Ga", 0.5, 0.3333, 0.1605], ["Ga", 0.6667, 0.6667, 0.1605], ["Ga", 0.8333, 1.0, 0.1605], ["Ga", 0.6667, 0.1667, 0.1605], ["Ga", 0.8333, 0.5, 0.1605], ["Ga", 0.0, 0.8333, 0.1605], ["Ga", 1.0, 0.3333, 0.1605], ["N", 0.0, 0.5, 0.1736], ["N", 0.1667, 0.8333, 0.1736], ["N", 0.0, 0.0, 0.1736], ["N", 0.1667, 0.3333, 0.1736], ["N", 0.3333, 0.6667, 0.1736], ["N", 0.3333, 0.1667, 0.1736], ["N", 0.5, 0.5, 0.1736], ["N", 0.6667, 0.8333, 0.1736], ["N", 0.5, 0.0, 0.1736], ["N", 0.6667, 0.3333, 0.1736], ["N", 0.8333, 0.6667, 0.1736], ["N", 0.8333, 0.1667, 0.1736], ["Ga", 0.0, 0.5, 0.2139], ["Ga", 0.1667, 0.8333, 0.2139], ["Ga", 0.0, 0.0, 0.2139], ["Ga", 0.1667, 0.3333, 0.2139], ["Ga", 0.3333, 0.6667, 0.2139], ["Ga", 0.3333, 0.1667, 0.2139], ["Ga", 0.5, 0.5, 0.2139], ["Ga", 0.6667, 0.8333, 0.2139], ["Ga", 0.5, 0.0, 0.2139], ["Ga", 0.6667, 0.3333, 0.2139], ["Ga", 0.8333, 0.6667, 0.2139], ["Ga", 0.8333, 0.1667, 0.2139], ["N", 0.1667, 0.6667, 0.2271], ["N", 0.3333, 1.0, 0.2271], ["N", 0.1667, 0.1667, 0.2271], ["N", 0.3333, 0.5, 0.2271], ["N", 0.5, 0.8333, 0.2271], ["N", 0.5, 0.3333, 0.2271], ["N", 0.6667, 0.6667, 0.2271], ["N", 0.8333, 1.0, 0.2271], ["N", 0.6667, 0.1667, 0.2271], ["N", 0.8333, 0.5, 0.2271], ["N", 0.0, 0.8333, 0.2271], ["N", 1.0, 0.3333, 0.2271], ["H", 0.3333, 1.0, 0.2481], ["H", 0.1667, 0.1667, 0.2481], ["H", 0.3333, 0.5, 0.2481], ["H", 0.5, 0.8333, 0.2481], ["H", 0.6667, 0.6667, 0.2481], ["H", 0.6667, 0.1667, 0.2481], ["H", 0.8333, 0.5, 0.2481], ["H", 0.0, 0.8333, 0.2481], ["H", 1.0, 0.3333, 0.2481], ["Ga", 0.0182, 0.4819, 0.9238], ["O", 0.5379, 0.0317, 0.722], ["N", 0.5132, 0.3661, 0.8628], ["O", 0.7906, 0.4154, 0.8204], ["O", 0.3065, 0.1935, 0.7127], ["Si", 0.9942, 0.6656, 0.9528], ["N", 0.854, 0.6855, 0.6195], ["O", 0.5379, 0.0248, 0.6158], ["N", 0.9162, 0.2511, 0.8471], ["O", 0.7293, 0.2304, 0.7557], ["Si", 0.0626, 0.6812, 0.8659], ["Ga", 0.4348, 0.3207, 0.7368], ["Ga", 0.6029, 0.7892, 0.7486], ["O", 0.0295, 0.7782, 0.7389], ["O", 0.4785, 0.0651, 0.7745], ["N", 0.1347, 0.3239, 0.617], ["O", 0.033, 0.494, 0.6136], ["O", 0.5247, 0.3024, 0.9182], ["Ga", 0.7466, 0.8289, 0.8324], ["N", 0.93, 0.3069, 0.9073], ["Ga", 0.6343, 0.3182, 0.8414], ["N", 0.1064, 0.1664, 0.8198], ["O", 0.26, 0.2361, 0.9103], ["O", 0.1889, 0.062, 0.8616], ["O", 0.0032, 0.3877, 0.6591], ["N", 0.6351, 0.3064, 0.6155], ["O", 0.6121, 0.5494, 0.7897], ["Ga", 0.5821, 0.917, 0.9394], ["O", 0.1432, 0.8392, 0.617], ["O", 0.5613, 0.6632, 0.6601], ["Ga", 0.863, 0.3086, 0.8132], ["Si", 0.6593, 0.1825, 0.6305], ["O", 0.8997, 0.9751, 0.8562], ["O", 0.6684, 0.9782, 0.7618], ["Si", 0.3033, 0.8988, 0.9024], ["N", 0.419, 0.0514, 0.8869], ["Si", 0.0091, 0.005, 0.6772], ["N", 0.9731, 0.5041, 0.7457], ["O", 0.94, 0.2595, 0.785], ["Si", 0.4378, 0.062, 0.8069], ["N", 0.564, 0.6746, 0.8348], ["Ga", 0.4811, 0.3146, 0.6291], ["O", 0.9671, 0.7531, 0.8706], ["N", 0.7463, 0.5043, 0.6691], ["O", 0.1991, 0.5219, 0.9207], ["Si", 0.766, 0.6787, 0.781], ["Ga", 0.0122, 0.93, 0.8799], ["Si", 0.5068, 0.5963, 0.8031], ["Ga", 0.6299, 0.3249, 0.6828], ["N", 0.6347, 0.1705, 0.6647], ["O", 0.6925, 0.5989, 0.9127], ["O", 0.9771, 0.8567, 0.661], ["Ga", 0.3632, 0.191, 0.883], ["O", 0.2014, 0.9411, 0.9186], ["Ga", 0.8525, 0.0629, 0.7772], ["O", 0.8328, 0.7871, 0.8064], ["O", 0.9883, 0.5117, 0.963], ["Ga", 0.4991, 0.0189, 0.6857], ["N", 0.7241, 0.3152, 0.8773], ["O", 0.6076, 0.3397, 0.7216], ["Ga", 0.3574, 0.5576, 0.7479], ["N", 0.3641, 0.6787, 0.619], ["Ga", 0.9318, 0.8717, 0.7382], ["N", 0.1691, 0.1285, 0.6647], ["Si", 0.1851, 0.0686, 0.8268], ["Si", 0.3443, 0.658, 0.9314], ["N", 0.4436, 0.7226, 0.7255], ["Ga", 0.8731, 0.9512, 0.9449], ["Si", 0.8953, 0.3433, 0.8738], ["O", 0.1117, 0.91, 0.8152], ["O", 0.335, 0.0154, 0.6793], ["O", 0.3149, 0.1851, 0.6128], ["O", 0.9876, 0.0252, 0.6138], ["Ga", 0.3034, 0.4269, 0.9052], ["O", 0.1394, 0.7893, 0.9645], ["Ga", 0.6994, 0.5967, 0.6429], ["Ga", 0.9403, 0.2377, 0.6908], ["O", 0.2054, 0.4456, 0.7702], ["O", 0.4501, 0.2873, 0.6672], ["N", 0.0186, 0.9965, 0.7108], ["Ga", 0.1557, 0.1745, 0.6295], ["Si", 0.5133, 0.3233, 0.951], ["O", 0.4621, 0.491, 0.7334], ["Ga", 0.8399, 0.0314, 0.6326], ["O", 0.3706, 0.4466, 0.8127], ["N", 0.6758, 0.8027, 0.9523], ["Si", 0.0058, 0.6566, 0.7598], ["N", 0.5325, 0.484, 0.96], ["Ga", 0.1198, 0.1585, 0.7329], ["O", 0.5758, 0.1444, 0.8257], ["Ga", 0.1786, 0.0778, 0.9351], ["Si", 0.9949, 0.3385, 0.6267], ["Si", 0.9468, 0.1185, 0.8358], ["O", 0.1012, 0.6816, 0.8338], ["O", 0.8462, 0.3519, 0.6985], ["O", 0.3036, 0.5534, 0.6636], ["N", 0.499, 0.4963, 0.6205], ["Si", 0.3099, 0.1461, 0.6811], ["O", 0.9955, 0.5139, 0.8736], ["Si", 0.1711, 0.8015, 0.8107], ["Ga", 0.5125, 0.8598, 0.6317], ["O", 0.4742, 0.6791, 0.779], ["Ga", 0.4593, 0.6988, 0.6891], ["O", 0.3833, 0.8175, 0.9195], ["O", 0.987, 0.9934, 0.9134], ["O", 0.8089, 0.0203, 0.8149], ["O", 0.6789, 0.8779, 0.6172], ["Ga", 0.7892, 0.3836, 0.734], ["N", 0.8646, 0.1245, 0.9568], ["O", 0.0424, 0.0064, 0.9639], ["O", 0.5239, 0.9975, 0.963], ["N", 0.8264, 0.1986, 0.6179], ["O", 0.8616, 0.6743, 0.9639], ["O", 0.1367, 0.7224, 0.7816], ["O", 0.481, 0.8568, 0.6689], ["Ga", 0.0351, 0.3795, 0.7515], ["O", 0.2106, 0.7704, 0.8818], ["O", 0.2839, 0.4296, 0.8692], ["N", 0.7532, 0.7625, 0.7526], ["Si", 0.5967, 0.0771, 0.7523], ["N", 0.4531, 0.6041, 0.9189], ["O", 0.9909, 0.6307, 0.9205], ["O", 0.3449, 0.1404, 0.8143], ["N", 0.8965, 0.0707, 0.6687], ["Ga", 0.6495, 0.4375, 0.8939], ["Ga", 0.4457, 0.4917, 0.8513], ["O", 0.3489, 0.6723, 0.9639], ["O", 0.9883, 0.0409, 0.7624], ["O", 0.3397, 0.898, 0.8147], ["Ga", 0.6044, 0.131, 0.8914], ["Ga", 0.2203, 0.3058, 0.7919], ["O", 0.6362, 0.3046, 0.9646], ["Si", 0.8315, 0.1662, 0.9261], ["O", 0.0612, 0.6631, 0.6563], ["O", 0.8599, 0.6079, 0.7763], ["Ga", 0.9087, 0.4961, 0.672], ["Si", 0.4235, 0.5767, 0.6391], ["O", 0.3512, 0.193, 0.9613], ["N", 0.0499, 0.2789, 0.7222], ["Si", 0.5962, 0.62, 0.9361], ["Ga", 0.1858, 0.6073, 0.6409], ["O", 0.2717, 0.2374, 0.7616], ["Si", 0.0087, 0.7701, 0.6375], ["N", 0.686, 0.0455, 0.9108]]}, "structure_after_r2scan": {"lattice_angstrom": [[9.567, 5.524, 0.0], [-9.567, 5.524, 0.0], [0.0, 0.0, 48.559]], "sites_fractional": [["Ga", 0.0004, 0.5046, 0.5761], ["Ga", 0.1599, 0.8371, 0.5794], ["Ga", 0.9944, 0.0022, 0.5761], ["Ga", 0.1593, 0.3338, 0.5786], ["Ga", 0.3341, 0.6686, 0.5788], ["Ga", 0.329, 0.1705, 0.5756], ["Ga", 0.4958, 0.5012, 0.5799], ["Ga", 0.6666, 0.8388, 0.5782], ["Ga", 0.5004, 0.006, 0.5764], ["Ga", 0.662, 0.3353, 0.5778], ["Ga", 0.8332, 0.6708, 0.5814], ["Ga", 0.8281, 0.1727, 0.5768], ["N", 0.169, 0.6735, 0.5656], ["N", 0.3299, 0.0009, 0.5655], ["N", 0.1614, 0.1692, 0.5636], ["N", 0.3298, 0.5007, 0.5655], ["N", 0.4985, 0.8362, 0.565], ["N", 0.4973, 0.339, 0.5641], ["N", 0.6644, 0.6693, 0.5666], ["N", 0.8281, 0.0046, 0.5642], ["N", 0.6634, 0.17, 0.5631], ["N", 0.832, 0.5038, 0.5655], ["N", 0.9958, 0.8353, 0.5646], ["N", 0.9961, 0.3362, 0.5635], ["Ga", 0.1677, 0.6682, 0.5248], ["Ga", 0.3324, 0.9995, 0.5246], ["Ga", 0.1657, 0.1674, 0.524], ["Ga", 0.3332, 0.4997, 0.525], ["Ga", 0.5, 0.8334, 0.5246], ["Ga", 0.5002, 0.3349, 0.5243], ["Ga", 0.6667, 0.6666, 0.5256], ["Ga", 0.8324, 0.0006, 0.5241], ["Ga", 0.6667, 0.1675, 0.5237], ["Ga", 0.8328, 0.5008, 0.525], ["Ga", 0.999, 0.8328, 0.5247], ["Ga", 0.9998, 0.3334, 0.5239], ["N", 0.0, 0.5, 0.5111], ["N", 0.1667, 0.8333, 0.5111], ["N", 0.0, 0.0, 0.5111], ["N", 0.1667, 0.3333, 0.5111], ["N", 0.3333, 0.6667, 0.5111], ["N", 0.3333, 0.1667, 0.5111], ["N", 0.5, 0.5, 0.5111], ["N", 0.6667, 0.8333, 0.5111], ["N", 0.5, 0.0, 0.5111], ["N", 0.6667, 0.3333, 0.5111], ["N", 0.8333, 0.6667, 0.5111], ["N", 0.8333, 0.1667, 0.5111], ["Ga", 0.0, 0.5, 0.4708], ["Ga", 0.1667, 0.8333, 0.4708], ["Ga", 0.0, 0.0, 0.4708], ["Ga", 0.1667, 0.3333, 0.4708], ["Ga", 0.3333, 0.6667, 0.4708], ["Ga", 0.3333, 0.1667, 0.4708], ["Ga", 0.5, 0.5, 0.4708], ["Ga", 0.6667, 0.8333, 0.4708], ["Ga", 0.5, 0.0, 0.4708], ["Ga", 0.6667, 0.3333, 0.4708], ["Ga", 0.8333, 0.6667, 0.4708], ["Ga", 0.8333, 0.1667, 0.4708], ["N", 0.1667, 0.6667, 0.4577], ["N", 0.3333, 1.0, 0.4577], ["N", 0.1667, 0.1667, 0.4577], ["N", 0.3333, 0.5, 0.4577], ["N", 0.5, 0.8333, 0.4577], ["N", 0.5, 0.3333, 0.4577], ["N", 0.6667, 0.6667, 0.4577], ["N", 0.8333, 1.0, 0.4577], ["N", 0.6667, 0.1667, 0.4577], ["N", 0.8333, 0.5, 0.4577], ["N", 0.0, 0.8333, 0.4577], ["N", 1.0, 0.3333, 0.4577], ["Ga", 0.1667, 0.6667, 0.4173], ["Ga", 0.3333, 1.0, 0.4173], ["Ga", 0.1667, 0.1667, 0.4173], ["Ga", 0.3333, 0.5, 0.4173], ["Ga", 0.5, 0.8333, 0.4173], ["Ga", 0.5, 0.3333, 0.4173], ["Ga", 0.6667, 0.6667, 0.4173], ["Ga", 0.8333, 1.0, 0.4173], ["Ga", 0.6667, 0.1667, 0.4173], ["Ga", 0.8333, 0.5, 0.4173], ["Ga", 0.0, 0.8333, 0.4173], ["Ga", 1.0, 0.3333, 0.4173], ["N", 0.0, 0.5, 0.4042], ["N", 0.1667, 0.8333, 0.4042], ["N", 0.0, 0.0, 0.4042], ["N", 0.1667, 0.3333, 0.4042], ["N", 0.3333, 0.6667, 0.4042], ["N", 0.3333, 0.1667, 0.4042], ["N", 0.5, 0.5, 0.4042], ["N", 0.6667, 0.8333, 0.4042], ["N", 0.5, 0.0, 0.4042], ["N", 0.6667, 0.3333, 0.4042], ["N", 0.8333, 0.6667, 0.4042], ["N", 0.8333, 0.1667, 0.4042], ["Ga", 0.0, 0.5, 0.3639], ["Ga", 0.1667, 0.8333, 0.3639], ["Ga", 0.0, 0.0, 0.3639], ["Ga", 0.1667, 0.3333, 0.3639], ["Ga", 0.3333, 0.6667, 0.3639], ["Ga", 0.3333, 0.1667, 0.3639], ["Ga", 0.5, 0.5, 0.3639], ["Ga", 0.6667, 0.8333, 0.3639], ["Ga", 0.5, 0.0, 0.3639], ["Ga", 0.6667, 0.3333, 0.3639], ["Ga", 0.8333, 0.6667, 0.3639], ["Ga", 0.8333, 0.1667, 0.3639], ["N", 0.1667, 0.6667, 0.3507], ["N", 0.3333, 1.0, 0.3507], ["N", 0.1667, 0.1667, 0.3507], ["N", 0.3333, 0.5, 0.3507], ["N", 0.5, 0.8333, 0.3507], ["N", 0.5, 0.3333, 0.3507], ["N", 0.6667, 0.6667, 0.3507], ["N", 0.8333, 1.0, 0.3507], ["N", 0.6667, 0.1667, 0.3507], ["N", 0.8333, 0.5, 0.3507], ["N", 0.0, 0.8333, 0.3507], ["N", 1.0, 0.3333, 0.3507], ["H", 0.3333, 1.0, 0.3297], ["H", 0.1667, 0.1667, 0.3297], ["H", 0.3333, 0.5, 0.3297], ["H", 0.5, 0.8333, 0.3297], ["H", 0.6667, 0.6667, 0.3297], ["H", 0.6667, 0.1667, 0.3297], ["H", 0.8333, 0.5, 0.3297], ["H", 0.0, 0.8333, 0.3297], ["H", 1.0, 0.3333, 0.3297], ["Ga", 0.0005, 0.498, 0.0003], ["Ga", 0.1674, 0.8282, 0.0007], ["Ga", 0.0074, 0.9968, 0.0011], ["Ga", 0.1699, 0.3323, 0.0063], ["Ga", 0.335, 0.6673, 0.0008], ["Ga", 0.3388, 0.1661, 0.9998], ["Ga", 0.5065, 0.4969, 0.9982], ["Ga", 0.6657, 0.8239, 0.996], ["Ga", 0.5055, 0.9978, 0.9994], ["Ga", 0.6683, 0.3286, 0.0008], ["Ga", 0.8351, 0.6651, 0.0014], ["Ga", 0.8344, 0.1559, 0.9948], ["N", 0.1676, 0.6611, 0.0143], ["N", 0.3356, 0.9978, 0.0123], ["N", 0.1717, 0.1661, 0.0137], ["N", 0.3384, 0.4991, 0.0126], ["N", 0.5057, 0.8298, 0.0129], ["N", 0.501, 0.3309, 0.0141], ["N", 0.6676, 0.6648, 0.0127], ["N", 0.8341, 0.9924, 0.011], ["N", 0.6759, 0.1642, 0.0126], ["N", 0.8341, 0.4966, 0.0138], ["N", 0.0032, 0.8319, 0.0147], ["N", 0.9986, 0.3274, 0.0113], ["Ga", 0.1667, 0.6662, 0.0538], ["Ga", 0.334, 0.9997, 0.0529], ["Ga", 0.1676, 0.165, 0.0543], ["Ga", 0.3362, 0.5019, 0.0536], ["Ga", 0.5021, 0.8336, 0.0529], ["Ga", 0.5003, 0.3335, 0.0535], ["Ga", 0.6667, 0.6674, 0.0529], ["Ga", 0.8319, 0.9984, 0.052], ["Ga", 0.6684, 0.1663, 0.0526], ["Ga", 0.8328, 0.4995, 0.0536], ["Ga", 0.0003, 0.8329, 0.054], ["Ga", 0.997, 0.332, 0.0532], ["N", 0.0, 0.5, 0.0667], ["N", 0.1667, 0.8333, 0.0667], ["N", 0.0, 0.0, 0.0667], ["N", 0.1667, 0.3333, 0.0667], ["N", 0.3333, 0.6667, 0.0667], ["N", 0.3333, 0.1667, 0.0667], ["N", 0.5, 0.5, 0.0667], ["N", 0.6667, 0.8333, 0.0667], ["N", 0.5, 0.0, 0.0667], ["N", 0.6667, 0.3333, 0.0667], ["N", 0.8333, 0.6667, 0.0667], ["N", 0.8333, 0.1667, 0.0667], ["Ga", 0.0, 0.5, 0.107], ["Ga", 0.1667, 0.8333, 0.107], ["Ga", 0.0, 0.0, 0.107], ["Ga", 0.1667, 0.3333, 0.107], ["Ga", 0.3333, 0.6667, 0.107], ["Ga", 0.3333, 0.1667, 0.107], ["Ga", 0.5, 0.5, 0.107], ["Ga", 0.6667, 0.8333, 0.107], ["Ga", 0.5, 0.0, 0.107], ["Ga", 0.6667, 0.3333, 0.107], ["Ga", 0.8333, 0.6667, 0.107], ["Ga", 0.8333, 0.1667, 0.107], ["N", 0.1667, 0.6667, 0.1202], ["N", 0.3333, 1.0, 0.1202], ["N", 0.1667, 0.1667, 0.1202], ["N", 0.3333, 0.5, 0.1202], ["N", 0.5, 0.8333, 0.1202], ["N", 0.5, 0.3333, 0.1202], ["N", 0.6667, 0.6667, 0.1202], ["N", 0.8333, 1.0, 0.1202], ["N", 0.6667, 0.1667, 0.1202], ["N", 0.8333, 0.5, 0.1202], ["N", 0.0, 0.8333, 0.1202], ["N", 1.0, 0.3333, 0.1202], ["Ga", 0.1667, 0.6667, 0.1605], ["Ga", 0.3333, 1.0, 0.1605], ["Ga", 0.1667, 0.1667, 0.1605], ["Ga", 0.3333, 0.5, 0.1605], ["Ga", 0.5, 0.8333, 0.1605], ["Ga", 0.5, 0.3333, 0.1605], ["Ga", 0.6667, 0.6667, 0.1605], ["Ga", 0.8333, 1.0, 0.1605], ["Ga", 0.6667, 0.1667, 0.1605], ["Ga", 0.8333, 0.5, 0.1605], ["Ga", 0.0, 0.8333, 0.1605], ["Ga", 1.0, 0.3333, 0.1605], ["N", 0.0, 0.5, 0.1736], ["N", 0.1667, 0.8333, 0.1736], ["N", 0.0, 0.0, 0.1736], ["N", 0.1667, 0.3333, 0.1736], ["N", 0.3333, 0.6667, 0.1736], ["N", 0.3333, 0.1667, 0.1736], ["N", 0.5, 0.5, 0.1736], ["N", 0.6667, 0.8333, 0.1736], ["N", 0.5, 0.0, 0.1736], ["N", 0.6667, 0.3333, 0.1736], ["N", 0.8333, 0.6667, 0.1736], ["N", 0.8333, 0.1667, 0.1736], ["Ga", 0.0, 0.5, 0.2139], ["Ga", 0.1667, 0.8333, 0.2139], ["Ga", 0.0, 0.0, 0.2139], ["Ga", 0.1667, 0.3333, 0.2139], ["Ga", 0.3333, 0.6667, 0.2139], ["Ga", 0.3333, 0.1667, 0.2139], ["Ga", 0.5, 0.5, 0.2139], ["Ga", 0.6667, 0.8333, 0.2139], ["Ga", 0.5, 0.0, 0.2139], ["Ga", 0.6667, 0.3333, 0.2139], ["Ga", 0.8333, 0.6667, 0.2139], ["Ga", 0.8333, 0.1667, 0.2139], ["N", 0.1667, 0.6667, 0.2271], ["N", 0.3333, 1.0, 0.2271], ["N", 0.1667, 0.1667, 0.2271], ["N", 0.3333, 0.5, 0.2271], ["N", 0.5, 0.8333, 0.2271], ["N", 0.5, 0.3333, 0.2271], ["N", 0.6667, 0.6667, 0.2271], ["N", 0.8333, 1.0, 0.2271], ["N", 0.6667, 0.1667, 0.2271], ["N", 0.8333, 0.5, 0.2271], ["N", 0.0, 0.8333, 0.2271], ["N", 1.0, 0.3333, 0.2271], ["H", 0.3333, 1.0, 0.2481], ["H", 0.1667, 0.1667, 0.2481], ["H", 0.3333, 0.5, 0.2481], ["H", 0.5, 0.8333, 0.2481], ["H", 0.6667, 0.6667, 0.2481], ["H", 0.6667, 0.1667, 0.2481], ["H", 0.8333, 0.5, 0.2481], ["H", 0.0, 0.8333, 0.2481], ["H", 1.0, 0.3333, 0.2481], ["Ga", 0.01, 0.4861, 0.9213], ["O", 0.5429, 0.0604, 0.7214], ["N", 0.4996, 0.3667, 0.8621], ["O", 0.7734, 0.4169, 0.8193], ["O", 0.2968, 0.191, 0.7127], ["Si", 0.9886, 0.666, 0.9527], ["N", 0.8462, 0.6806, 0.6198], ["O", 0.5331, 0.0179, 0.6155], ["N", 0.8976, 0.2506, 0.8455], ["O", 0.707, 0.248, 0.7598], ["Si", 0.0492, 0.6845, 0.8673], ["Ga", 0.4216, 0.3429, 0.7329], ["Ga", 0.5873, 0.8057, 0.748], ["O", 0.0156, 0.7867, 0.7407], ["O", 0.4559, 0.0584, 0.7737], ["N", 0.1267, 0.3186, 0.6174], ["O", 0.0298, 0.4906, 0.6143], ["O", 0.518, 0.3049, 0.918], ["Ga", 0.7416, 0.828, 0.8284], ["N", 0.9187, 0.3078, 0.9061], ["Ga", 0.6177, 0.3155, 0.8404], ["N", 0.0943, 0.1739, 0.8188], ["O", 0.2529, 0.2414, 0.9101], ["O", 0.1773, 0.0694, 0.8611], ["O", 0.983, 0.3746, 0.6599], ["N", 0.6249, 0.2979, 0.6152], ["O", 0.579, 0.5431, 0.7846], ["Ga", 0.5747, 0.9181, 0.9388], ["O", 0.1351, 0.8279, 0.6172], ["O", 0.5503, 0.6533, 0.6613], ["Ga", 0.8443, 0.3097, 0.8112], ["Si", 0.6511, 0.1763, 0.6307], ["O", 0.8889, 0.9753, 0.8539], ["O", 0.6613, 0.9948, 0.761], ["Si", 0.2936, 0.9017, 0.9026], ["N", 0.4076, 0.0527, 0.8865], ["Si", 0.0006, 0.0008, 0.6773], ["N", 0.9674, 0.5124, 0.7424], ["O", 0.9296, 0.2663, 0.7838], ["Si", 0.4164, 0.0602, 0.8059], ["N", 0.5578, 0.676, 0.8327], ["Ga", 0.4758, 0.31, 0.6304], ["O", 0.955, 0.7577, 0.872], ["N", 0.736, 0.4948, 0.6684], ["O", 0.1907, 0.5242, 0.9203], ["Si", 0.7364, 0.6676, 0.7762], ["Ga", 0.0003, 0.9369, 0.8788], ["Si", 0.4885, 0.5995, 0.8014], ["Ga", 0.6256, 0.3171, 0.6844], ["N", 0.6238, 0.1602, 0.6644], ["O", 0.6818, 0.5991, 0.9122], ["O", 0.9695, 0.8518, 0.661], ["Ga", 0.3524, 0.1929, 0.8819], ["O", 0.1938, 0.9449, 0.9193], ["Ga", 0.8456, 0.0732, 0.7753], ["O", 0.8137, 0.7656, 0.8027], ["O", 0.9827, 0.5127, 0.9624], ["Ga", 0.488, 0.0089, 0.6861], ["N", 0.7107, 0.3155, 0.8762], ["O", 0.5954, 0.3574, 0.7221], ["Ga", 0.3413, 0.5737, 0.7464], ["N", 0.36, 0.6764, 0.6191], ["Ga", 0.9163, 0.8771, 0.7383], ["N", 0.1612, 0.1223, 0.6646], ["Si", 0.1698, 0.0748, 0.8262], ["Si", 0.3351, 0.6602, 0.9314], ["N", 0.4269, 0.7432, 0.7252], ["Ga", 0.8671, 0.9547, 0.9443], ["Si", 0.8807, 0.3433, 0.8726], ["O", 0.0886, 0.9127, 0.8164], ["O", 0.324, 0.0068, 0.6802], ["O", 0.3101, 0.1839, 0.6129], ["O", 0.9822, 0.0216, 0.6136], ["Ga", 0.2974, 0.4322, 0.9045], ["O", 0.1339, 0.7897, 0.9645], ["Ga", 0.6912, 0.5932, 0.6438], ["Ga", 0.9169, 0.225, 0.6909], ["O", 0.1921, 0.4565, 0.7688], ["O", 0.443, 0.2786, 0.6678], ["N", 0.0118, 0.9959, 0.7106], ["Ga", 0.1502, 0.1702, 0.6297], ["Si", 0.5086, 0.3261, 0.9506], ["O", 0.4173, 0.498, 0.7228], ["Ga", 0.8339, 0.0267, 0.6323], ["O", 0.3523, 0.4533, 0.8122], ["N", 0.6702, 0.8058, 0.9522], ["Si", 0.983, 0.6538, 0.7586], ["N", 0.5285, 0.4869, 0.9599], ["Ga", 0.1098, 0.1604, 0.7319], ["O", 0.5546, 0.1413, 0.8247], ["Ga", 0.1717, 0.0834, 0.9344], ["Si", 0.9875, 0.3336, 0.6276], ["Si", 0.933, 0.1208, 0.8341], ["O", 0.0857, 0.6857, 0.8353], ["O", 0.8196, 0.3432, 0.6998], ["O", 0.2919, 0.5467, 0.6634], ["N", 0.4917, 0.492, 0.6208], ["Si", 0.3009, 0.1391, 0.6816], ["O", 0.9821, 0.5154, 0.8744], ["Si", 0.1445, 0.8018, 0.8115], ["Ga", 0.5085, 0.8559, 0.633], ["O", 0.458, 0.6871, 0.778], ["Ga", 0.4467, 0.6803, 0.6914], ["O", 0.3752, 0.8203, 0.9196], ["O", 0.9778, 0.9993, 0.9127], ["O", 0.7999, 0.0181, 0.8127], ["O", 0.6727, 0.8718, 0.6172], ["Ga", 0.7728, 0.3971, 0.7363], ["N", 0.8585, 0.1277, 0.9561], ["O", 0.0366, 0.0103, 0.9634], ["O", 0.5182, 0.9974, 0.9631], ["N", 0.8202, 0.1946, 0.6176], ["O", 0.857, 0.6765, 0.9641], ["O", 0.0936, 0.7107, 0.784], ["O", 0.4735, 0.8475, 0.6697], ["Ga", 0.0235, 0.385, 0.7494], ["O", 0.1978, 0.7697, 0.8831], ["O", 0.2785, 0.4406, 0.8687], ["N", 0.7307, 0.7659, 0.7497], ["Si", 0.5853, 0.0918, 0.7529], ["N", 0.4452, 0.6075, 0.9194], ["O", 0.9825, 0.6347, 0.9203], ["O", 0.3267, 0.1418, 0.8129], ["N", 0.8858, 0.0634, 0.6685], ["Ga", 0.6371, 0.4379, 0.8929], ["Ga", 0.4363, 0.4953, 0.8497], ["O", 0.3387, 0.6733, 0.9639], ["O", 0.9795, 0.0436, 0.7623], ["O", 0.3139, 0.8969, 0.8138], ["Ga", 0.5932, 0.1329, 0.8911], ["Ga", 0.2063, 0.3149, 0.7906], ["O", 0.6309, 0.3061, 0.9643], ["Si", 0.8228, 0.1693, 0.9256], ["O", 0.0521, 0.6564, 0.6568], ["O", 0.8151, 0.5818, 0.768], ["Ga", 0.8984, 0.4889, 0.6731], ["Si", 0.4151, 0.5717, 0.6396], ["O", 0.3467, 0.1974, 0.9613], ["N", 0.0262, 0.27, 0.7221], ["Si", 0.5892, 0.6223, 0.9359], ["Ga", 0.1827, 0.6106, 0.641], ["O", 0.2667, 0.2594, 0.7597], ["Si", 0.0005, 0.7634, 0.6381], ["N", 0.6766, 0.0486, 0.9106]]}, "definitions": "The barrier for holes is the channel's valence edge less the insulator's, and that for electrons is the insulator's conduction edge less the channel's. By our own rule, the glass's valence edge passes over one filled level for every 20 anions, which in oxides usually puts it 0.2 to 0.7 eV under the highest, and with nitrogen can put it further. Its conduction edge passes over up to as many empty levels that are spread over fewer than ten atoms.", "run_times": ["r²SCAN and HSE06 on the channel's crystal (4 atoms): 11 s on 16 vCPUs (Intel Xeon).", "melt, quench and vibrations of the glass with PET-MAD, 6 runs (124 atoms): 1,960 to 2,865 s each on 4 vCPUs (AMD EPYC).", "r²SCAN relaxation of the glass in the DFT code, 6 runs (124 atoms): 191 to 854 s each on 16 vCPUs (AMD EPYC, Intel Xeon).", "levels of the glass in the DFT code, once with HSE06 and twice with dielectric-dependent PBE0, 6 runs (124 atoms): 602 to 802 s each on 16 vCPUs (Intel Xeon).", "melt and quench of the insulator on the channel with PET-MAD, 10 runs (312 atoms): 718 to 1,757 s each on 16 vCPUs (AMD EPYC, Intel Xeon).", "r²SCAN relaxation of the stack in the DFT code, 10 runs (402 atoms): 691 to 1,181 s each on 16 vCPUs (AMD EPYC, Intel Xeon)."]}